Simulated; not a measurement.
{"formula": "Mo3Ru", "space_group": "Pm-3n", "property": "electric field gradients and quadrupole couplings", "method": {"name": "r²SCAN", "program": "dft", "known_error": "In our tests on 74 crystals, 83 quadrupole couplings of various elements lay typically 10% from the measured ones, and within 25% four times in five, though small ones can be far off."}, "notes": ["The gradients are for atoms at rest. Vzz is the tensor's principal value of largest size. A coupling is the size of eQVzz/h, for the isotope's tabulated quadrupole moment Q (Stone, IAEA, INDC(NDS)-0833, 2021)."], "values": {"sites": {"Mo": {"Vzz_1e21_V_per_m2": 4.5, "asymmetry": 0.0, "Vzz_axis": "along ⟨100⟩ (towards a neighbouring Mo)", "isotope": "95Mo", "quadrupole_coupling_size_MHz": 2.39, "highest_NQR_line_MHz": 0.717}, "Ru": {"Vzz_1e21_V_per_m2": 0.0}}}, "structure": {"cell": {"a": 4.957}, "sites": [["Mo", "6c", 0.25, 0, 0.5], ["Ru", "2a", 0, 0, 0]], "relaxed_in": "r²SCAN", "starting_structure": "a calculated one from the Alexandria database"}, "ground_state": {"method": "r²SCAN", "program": "dft", "energy_above_hull_meV_per_atom": 72, "magnetic_order": "none"}, "notes_on_the_results": {"notes": ["Among the atoms of Mo, Vzz lies along 3 different directions.", "By Löwdin's projections, Mo's d orbitals hold 5.23 electrons, and dxy + dx²−y² − (dxz + dyz)/2 − dz² is −0.22, with z along the axis of Vzz. These counts move charge from anions to cations, so they compare only between sites with like neighbours, and to about 0.03 electron. A positive imbalance makes Vzz more positive, but uneven p orbitals, which aren't counted, often outweigh it."]}, "run_times": {"this_property": ["r²SCAN single point with electric field gradients, 2 runs (8 atoms): 23 s (1,458 k-points) and 35 s (3,456 k-points) on 4 vCPUs (Intel Xeon).", "r²SCAN single point (8 atoms, 686 k-points): 11 s on 4 vCPUs (Intel Xeon).", "Together these used 4.6 vCPU-minutes."]}}